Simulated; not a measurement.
{"material": "amorphous ZrO₂ on GaAs", "family": "amorphous insulators on silicon, germanium and other cubic channels", "design": {"channel": "GaAs", "host": "Zr", "guest": null, "share": 0.5, "nitrogen": 0}, "what": "one periodic stack of amorphous ZrO₂ and GaAs(001), with two interfaces", "formula": "Ga48Zr42As40O96", "method": "A stack is periodic, with two abrupt interfaces on GaAs(001), and has no native oxide, interlayer, hydrogen or fixed charge. Both of the channel's faces end in Ga. The insulator has just enough extra anions to take the electrons of the faces' cut bonds. The insulator was melted and quenched between the faces by the learned potential PET-MAD, with every mass set to 25 u, under restraints that keep the channel whole, its back bonds free of anions, the anions apart and the film unpolarised. Then r²SCAN relaxed it for up to about eight steps at one k-point, with the channel's inner planes held, and lined up the two sides by the potentials at their atoms. The insulator's edges are medians over 6 cells of the glass alone, which PET-MAD quenched and r²SCAN relaxed. They are from PBE0 with 1/ε∞ of exact exchange, in one snapshot of PET-MAD's zero-point and 300 K vibrations. The channel's edges are HSE06's at r²SCAN's lattice, with the valence edge raised as spin–orbit coupling raises r²SCAN's. The code is our DFT code, but for the channel's lattice and spin–orbit shift and the glass's ε∞, which are VASP's.", "check_against_measurements": {"summary": "This method failed its check, against internal photoemission from one group on 12 channels and photoemission from seven groups on silicon. Between channels, a change in the insulator's conduction edge over the channel's valence edge was 0.68 eV off (root mean square), where 0.5 was allowed and predicting no change gives 0.70. A change of insulator was 0.69 eV off for electrons, against 0.64, and 0.87 for holes, against 0.92. Without silica, both were about twice as far off as predicting no change. Against internal photoemission, the conduction edges of insulators other than silica lay 0.5 eV too low on silicon, on average, and 0.5 eV too high on germanium. Barriers for holes were 0.7 eV too high on average, and Al₂O₃'s and HfO₂'s on silicon 0.9 to 2.3 eV too high. Nine of the alloy channels weren't compared, SiGe among them. The channel's gap, which the barrier for electrons subtracts, is unchecked, as are the density, the permittivity and the bonds.", "properties": {}}, "caveats": ["The potential feels no long-range field, and it sets where the ions near the interface end up, and so the interface's dipole. Melting eight pairs again in r²SCAN moved their mean barriers by up to 0.7 eV, and the standard errors leave that out.", "A stack has a gap if r²SCAN gives it over 0.3 eV at its one k-point. The others are averaged in, and the mean is unsound if they are the majority.", "By our own rule, a cell is partly crystallised if its cations' strongest Bragg peak is over half a perfect crystal's. Glassy ones have 0.15 to 0.4 of it, and some lie between.", "The hybrid's gaps of these glasses can miss those of real films by about 2 eV either way. Silica's is 9.9 eV against a measured 8.9 (Afanas'ev and Stesmans, 2000)."], "this_stack": {"electron_barrier_ev": 1.093, "hole_barrier_ev": 3.123, "r2scan_gap_at_one_k_point_ev": 1.673}, "mean_of_all_stacks": {"electron_barrier_ev": 1.472, "hole_barrier_ev": 2.744, "percent_with_a_gap": 100.0}, "partly_crystallised": false, "strongest_bragg_peak_of_the_cations": 0.173, "mean_atom_of_the_channel_faces": {"bonds_to_insulator_anions": 2.125, "bonds_to_insulator_cations": 0.0, "bonds_along_the_face": 0.0, "share_with_under_four_bonds": 0.0}, "largest_force_left_ev_angstrom": 0.549, "quench_ps": 14.4, "structure_from_learned_potential": {"lattice_angstrom": [[11.336, 0.0, 0.0], [0.0, 11.336, 0.0], [0.0, 0.0, 30.285]], "sites_fractional": [["Ga", 0.9861, 0.9707, 0.4623], ["Ga", 0.2722, 0.328, 0.4858], ["Ga", 0.995, 0.5235, 0.4707], ["Ga", 0.2954, 0.7834, 0.4631], ["Ga", 0.4863, 0.0169, 0.4628], ["Ga", 0.7102, 0.2111, 0.4703], ["Ga", 0.5041, 0.4941, 0.4743], ["Ga", 0.7531, 0.7617, 0.4566], ["As", 0.1241, 0.3848, 0.4278], ["As", 0.3557, 0.1462, 0.424], ["As", 0.1356, 0.8734, 0.4193], ["As", 0.3992, 0.634, 0.4203], ["As", 0.6219, 0.3688, 0.4234], ["As", 0.8726, 0.1243, 0.4253], ["As", 0.6211, 0.8901, 0.4184], ["As", 0.8778, 0.6283, 0.4163], ["Ga", 0.0043, 0.2538, 0.3776], ["Ga", 0.2557, 0.01, 0.3746], ["Ga", 0.006, 0.7517, 0.3722], ["Ga", 0.2549, 0.506, 0.3776], ["Ga", 0.4934, 0.2465, 0.3751], ["Ga", 0.7533, 0.0048, 0.3734], ["Ga", 0.5079, 0.7582, 0.3717], ["Ga", 0.748, 0.4956, 0.3747], ["As", 0.125, 0.125, 0.3275], ["As", 0.375, 0.375, 0.3275], ["As", 0.125, 0.625, 0.3275], ["As", 0.375, 0.875, 0.3275], ["As", 0.625, 0.125, 0.3275], ["As", 0.875, 0.375, 0.3275], ["As", 0.625, 0.625, 0.3275], ["As", 0.875, 0.875, 0.3275], ["Ga", 0.0, 0.0, 0.2807], ["Ga", 0.25, 0.25, 0.2807], ["Ga", 0.0, 0.5, 0.2807], ["Ga", 0.25, 0.75, 0.2807], ["Ga", 0.5, 0.0, 0.2807], ["Ga", 0.75, 0.25, 0.2807], ["Ga", 0.5, 0.5, 0.2807], ["Ga", 0.75, 0.75, 0.2807], ["As", 0.125, 0.375, 0.234], ["As", 0.375, 0.125, 0.234], ["As", 0.125, 0.875, 0.234], ["As", 0.375, 0.625, 0.234], ["As", 0.625, 0.375, 0.234], ["As", 0.875, 0.125, 0.234], ["As", 0.625, 0.875, 0.234], ["As", 0.875, 0.625, 0.234], ["Ga", 0.0, 0.25, 0.1872], ["Ga", 0.25, 0.0, 0.1872], ["Ga", 0.0, 0.75, 0.1872], ["Ga", 0.25, 0.5, 0.1872], ["Ga", 0.5, 0.25, 0.1872], ["Ga", 0.75, 0.0, 0.1872], ["Ga", 0.5, 0.75, 0.1872], ["Ga", 0.75, 0.5, 0.1872], ["As", 0.125, 0.125, 0.1404], ["As", 0.375, 0.375, 0.1404], ["As", 0.125, 0.625, 0.1404], ["As", 0.375, 0.875, 0.1404], ["As", 0.625, 0.125, 0.1404], ["As", 0.875, 0.375, 0.1404], ["As", 0.625, 0.625, 0.1404], ["As", 0.875, 0.875, 0.1404], ["Ga", 0.9982, 0.001, 0.0945], ["Ga", 0.2488, 0.2543, 0.0901], ["Ga", 0.9993, 0.5031, 0.0885], ["Ga", 0.2476, 0.75, 0.0945], ["Ga", 0.5046, 0.0007, 0.0916], ["Ga", 0.7492, 0.2506, 0.0917], ["Ga", 0.5018, 0.4964, 0.0939], ["Ga", 0.7542, 0.7504, 0.0909], ["As", 0.126, 0.3807, 0.0375], ["As", 0.3795, 0.1267, 0.0433], ["As", 0.1223, 0.8756, 0.0498], ["As", 0.3651, 0.6159, 0.0496], ["As", 0.6329, 0.3847, 0.0444], ["As", 0.8761, 0.1215, 0.0449], ["As", 0.6361, 0.882, 0.0429], ["As", 0.8803, 0.6348, 0.0393], ["Ga", 0.021, 0.221, 0.9983], ["Ga", 0.2379, 0.0037, 0.0032], ["Ga", 0.0041, 0.7739, 0.9922], ["Ga", 0.2641, 0.5025, 0.9886], ["Ga", 0.4869, 0.2788, 0.0014], ["Ga", 0.7893, 0.9819, 0.9908], ["Ga", 0.51, 0.7295, 0.0121], ["Ga", 0.7389, 0.5268, 0.9922], ["O", 0.2076, 0.1424, 0.5412], ["O", 0.2488, 0.6187, 0.6779], ["O", 0.9991, 0.0934, 0.6077], ["O", 0.6539, 0.1287, 0.5947], ["Zr", 0.1664, 0.4601, 0.6614], ["O", 0.5692, 0.346, 0.61], ["Zr", 0.3757, 0.5526, 0.7227], ["Zr", 0.7988, 0.2744, 0.8043], ["O", 0.7503, 0.2618, 0.8706], ["Zr", 0.8238, 0.6606, 0.6367], ["Zr", 0.3385, 0.1869, 0.8511], ["O", 0.1288, 0.4306, 0.7939], ["Zr", 0.5613, 0.0437, 0.8021], ["O", 0.3627, 0.398, 0.7613], ["O", 0.5987, 0.7408, 0.8225], ["O", 0.6754, 0.6648, 0.4957], ["O", 0.7192, 0.0673, 0.6776], ["O", 0.4983, 0.3052, 0.8642], ["O", 0.8037, 0.6049, 0.7859], ["O", 0.2759, 0.7266, 0.5204], ["O", 0.9982, 0.0111, 0.7003], ["O", 0.7224, 0.0436, 0.9378], ["O", 0.5562, 0.538, 0.9015], ["O", 0.3935, 0.2743, 0.5235], ["Zr", 0.2601, 0.7601, 0.9222], ["O", 0.2179, 0.1233, 0.6305], ["O", 0.0217, 0.6899, 0.7587], ["Zr", 0.6897, 0.5244, 0.7427], ["O", 0.4869, 0.0826, 0.865], ["O", 0.3449, 0.4827, 0.4915], ["Zr", 0.8259, 0.0599, 0.7316], ["Zr", 0.9248, 0.8507, 0.5487], ["O", 0.1235, 0.1038, 0.9778], ["Zr", 0.8708, 0.3923, 0.6774], ["O", 0.7251, 0.8158, 0.6463], ["O", 0.5189, 0.5573, 0.7688], ["O", 0.4119, 0.6547, 0.5818], ["O", 0.459, 0.2009, 0.7865], ["O", 0.1195, 0.8566, 0.8847], ["O", 0.1243, 0.7068, 0.96], ["O", 0.1089, 0.3298, 0.6204], ["O", 0.9534, 0.2372, 0.944], ["Zr", 0.9789, 0.5283, 0.7766], ["Zr", 0.1733, 0.5009, 0.8642], ["O", 0.3938, 0.5172, 0.8422], ["O", 0.4198, 0.7652, 0.8796], ["Zr", 0.7308, 0.557, 0.5403], ["O", 0.3009, 0.9175, 0.5973], ["O", 0.8788, 0.4837, 0.5157], ["O", 0.2362, 0.1885, 0.7946], ["O", 0.4695, 0.1926, 0.6839], ["Zr", 0.0594, 0.1511, 0.6699], ["O", 0.6903, 0.3629, 0.6969], ["Zr", 0.9035, 0.3615, 0.906], ["O", 0.647, 0.9321, 0.7569], ["O", 0.5257, 0.9509, 0.6455], ["O", 0.8028, 0.2852, 0.6249], ["O", 0.5724, 0.8715, 0.5585], ["Zr", 0.5658, 0.7079, 0.9175], ["Zr", 0.1504, 0.7408, 0.6374], ["O", 0.5771, 0.4575, 0.5295], ["O", 0.8008, 0.5608, 0.6897], ["O", 0.4195, 0.9344, 0.7908], ["O", 0.0377, 0.98, 0.5203], ["Zr", 0.7472, 0.7769, 0.7915], ["Zr", 0.264, 0.5555, 0.5468], ["Zr", 0.4263, 0.6846, 0.8215], ["Zr", 0.1412, 0.0175, 0.576], ["Zr", 0.8131, 0.9284, 0.8885], ["O", 0.436, 0.8132, 0.7046], ["O", 0.6967, 0.0119, 0.8473], ["O", 0.0754, 0.8374, 0.5863], ["Zr", 0.4049, 0.8223, 0.5564], ["O", 0.3446, 0.438, 0.5944], ["O", 0.9514, 0.0347, 0.8834], ["O", 0.8778, 0.8479, 0.4835], ["O", 0.7014, 0.1489, 0.7712], ["O", 0.3103, 0.388, 0.686], ["Zr", 0.4921, 0.3949, 0.8063], ["O", 0.3834, 0.3902, 0.9759], ["O", 0.5403, 0.2523, 0.9443], ["O", 0.1843, 0.3793, 0.5386], ["O", 0.9876, 0.7347, 0.6627], ["O", 0.8467, 0.7011, 0.5684], ["O", 0.019, 0.5967, 0.8372], ["Zr", 0.0255, 0.8396, 0.7237], ["Zr", 0.5515, 0.2451, 0.552], ["Zr", 0.3327, 0.2348, 0.7321], ["O", 0.6631, 0.3932, 0.7919], ["O", 0.0304, 0.469, 0.7022], ["O", 0.4296, 0.7617, 0.9601], ["Zr", 0.0778, 0.2585, 0.7865], ["O", 0.6212, 0.6377, 0.9799], ["O", 0.2113, 0.1028, 0.8791], ["Zr", 0.6264, 0.1585, 0.8997], ["O", 0.0868, 0.5698, 0.5183], ["O", 0.7312, 0.2563, 0.5287], ["O", 0.1385, 0.8764, 0.7767], ["O", 0.9309, 0.1563, 0.7767], ["Zr", 0.2723, 0.2635, 0.5833], ["O", 0.2223, 0.6784, 0.8538], ["O", 0.8011, 0.458, 0.9434], ["O", 0.9103, 0.8915, 0.9616], ["O", 0.1473, 0.2416, 0.7203], ["O", 0.1842, 0.8513, 0.687], ["O", 0.9535, 0.3278, 0.8343], ["O", 0.7109, 0.795, 0.9089], ["Zr", 0.8464, 0.178, 0.5766], ["O", 0.2478, 0.927, 0.9491], ["Zr", 0.0142, 0.4376, 0.5647], ["O", 0.5076, 0.5497, 0.6787], ["Zr", 0.5041, 0.5135, 0.6152], ["O", 0.5828, 0.1197, 0.4945], ["Zr", 0.4294, 0.4237, 0.9105], ["O", 0.3962, 0.899, 0.492], ["O", 0.1436, 0.5743, 0.6028], ["O", 0.3234, 0.694, 0.7657], ["Zr", 0.3092, 0.8786, 0.7449], ["O", 0.2849, 0.5498, 0.927], ["O", 0.4237, 0.1608, 0.5959], ["O", 0.8857, 0.8196, 0.8357], ["O", 0.9122, 0.2207, 0.6929], ["O", 0.3137, 0.0487, 0.7127], ["Zr", 0.6381, 0.2291, 0.6588], ["Zr", 0.6661, 0.9488, 0.6037], ["O", 0.2776, 0.344, 0.8744], ["Zr", 0.3827, 0.0527, 0.6494], ["O", 0.9095, 0.4988, 0.6167], ["Zr", 0.6031, 0.8495, 0.7008], ["O", 0.0551, 0.4502, 0.9056], ["O", 0.8592, 0.8836, 0.7451], ["O", 0.6705, 0.5853, 0.6039], ["O", 0.9619, 0.2791, 0.5482], ["Zr", 0.0691, 0.7688, 0.8301], ["O", 0.8216, 0.9799, 0.5693], ["Zr", 0.0996, 0.0198, 0.916], ["O", 0.6687, 0.7095, 0.7311], ["O", 0.864, 0.3973, 0.7538]]}, "structure_after_r2scan": {"lattice_angstrom": [[11.336, 0.0, 0.0], [0.0, 11.336, 0.0], [0.0, 0.0, 30.285]], "sites_fractional": [["Ga", 0.9821, 0.958, 0.4648], ["Ga", 0.2749, 0.3075, 0.4848], ["Ga", 0.9918, 0.5097, 0.4722], ["Ga", 0.29, 0.774, 0.4646], ["Ga", 0.4834, 0.0021, 0.4655], ["Ga", 0.7104, 0.1998, 0.475], ["Ga", 0.5034, 0.4863, 0.4776], ["Ga", 0.7497, 0.7474, 0.4576], ["As", 0.1236, 0.3779, 0.4282], ["As", 0.3585, 0.139, 0.4256], ["As", 0.1333, 0.8681, 0.4203], ["As", 0.397, 0.6265, 0.4224], ["As", 0.6227, 0.3606, 0.4273], ["As", 0.8713, 0.1163, 0.4282], ["As", 0.6195, 0.8812, 0.4202], ["As", 0.879, 0.6201, 0.417], ["Ga", 0.0021, 0.251, 0.3781], ["Ga", 0.2521, 0.0064, 0.375], ["Ga", 0.0036, 0.7487, 0.3725], ["Ga", 0.252, 0.5026, 0.3779], ["Ga", 0.494, 0.2453, 0.3761], ["Ga", 0.7504, 0.001, 0.3747], ["Ga", 0.5034, 0.7528, 0.3726], ["Ga", 0.7456, 0.4911, 0.3756], ["As", 0.125, 0.125, 0.3275], ["As", 0.375, 0.375, 0.3275], ["As", 0.125, 0.625, 0.3275], ["As", 0.375, 0.875, 0.3275], ["As", 0.625, 0.125, 0.3275], ["As", 0.875, 0.375, 0.3275], ["As", 0.625, 0.625, 0.3275], ["As", 0.875, 0.875, 0.3275], ["Ga", 0.0, 0.0, 0.2807], ["Ga", 0.25, 0.25, 0.2807], ["Ga", 0.0, 0.5, 0.2807], ["Ga", 0.25, 0.75, 0.2807], ["Ga", 0.5, 0.0, 0.2807], ["Ga", 0.75, 0.25, 0.2807], ["Ga", 0.5, 0.5, 0.2807], ["Ga", 0.75, 0.75, 0.2807], ["As", 0.125, 0.375, 0.234], ["As", 0.375, 0.125, 0.234], ["As", 0.125, 0.875, 0.234], ["As", 0.375, 0.625, 0.234], ["As", 0.625, 0.375, 0.234], ["As", 0.875, 0.125, 0.234], ["As", 0.625, 0.875, 0.234], ["As", 0.875, 0.625, 0.234], ["Ga", 0.0, 0.25, 0.1872], ["Ga", 0.25, 0.0, 0.1872], ["Ga", 0.0, 0.75, 0.1872], ["Ga", 0.25, 0.5, 0.1872], ["Ga", 0.5, 0.25, 0.1872], ["Ga", 0.75, 0.0, 0.1872], ["Ga", 0.5, 0.75, 0.1872], ["Ga", 0.75, 0.5, 0.1872], ["As", 0.125, 0.125, 0.1404], ["As", 0.375, 0.375, 0.1404], ["As", 0.125, 0.625, 0.1404], ["As", 0.375, 0.875, 0.1404], ["As", 0.625, 0.125, 0.1404], ["As", 0.875, 0.375, 0.1404], ["As", 0.625, 0.625, 0.1404], ["As", 0.875, 0.875, 0.1404], ["Ga", 0.9954, 0.0032, 0.0953], ["Ga", 0.2459, 0.2556, 0.0905], ["Ga", 0.9985, 0.5006, 0.0893], ["Ga", 0.2506, 0.7479, 0.0953], ["Ga", 0.5047, 0.0004, 0.0919], ["Ga", 0.7473, 0.2514, 0.0919], ["Ga", 0.4992, 0.4984, 0.0937], ["Ga", 0.7523, 0.7513, 0.0918], ["As", 0.1215, 0.3793, 0.0377], ["As", 0.3764, 0.1271, 0.0451], ["As", 0.1227, 0.8754, 0.0535], ["As", 0.3619, 0.615, 0.0489], ["As", 0.6277, 0.3837, 0.0449], ["As", 0.8719, 0.1204, 0.0459], ["As", 0.6347, 0.8806, 0.0432], ["As", 0.8769, 0.6317, 0.0419], ["Ga", 0.0157, 0.2183, 0.9987], ["Ga", 0.2329, 0.0055, 0.0066], ["Ga", 0.0099, 0.7651, 0.9988], ["Ga", 0.2452, 0.5127, 0.9874], ["Ga", 0.4732, 0.2843, 0.0035], ["Ga", 0.7906, 0.9765, 0.9918], ["Ga", 0.5094, 0.7284, 0.012], ["Ga", 0.7311, 0.5283, 0.9948], ["O", 0.207, 0.1135, 0.5413], ["O", 0.2434, 0.5922, 0.6789], ["O", 0.0032, 0.063, 0.6147], ["O", 0.6614, 0.0984, 0.5983], ["Zr", 0.1745, 0.4222, 0.6602], ["O", 0.5693, 0.3205, 0.6135], ["Zr", 0.3706, 0.5375, 0.7223], ["Zr", 0.7809, 0.2681, 0.8092], ["O", 0.7426, 0.2404, 0.8749], ["Zr", 0.8102, 0.638, 0.6377], ["Zr", 0.3027, 0.1663, 0.8473], ["O", 0.0998, 0.4239, 0.8002], ["Zr", 0.5415, 0.0405, 0.8043], ["O", 0.3397, 0.3943, 0.7634], ["O", 0.58, 0.7177, 0.8339], ["O", 0.6781, 0.6423, 0.4956], ["O", 0.7054, 0.0422, 0.6915], ["O", 0.5072, 0.3025, 0.8647], ["O", 0.7664, 0.5876, 0.7859], ["O", 0.2727, 0.7062, 0.5209], ["O", 0.0028, 0.9918, 0.7116], ["O", 0.7134, 0.0353, 0.9403], ["O", 0.543, 0.527, 0.9064], ["O", 0.3944, 0.253, 0.5257], ["Zr", 0.2594, 0.7551, 0.928], ["O", 0.2226, 0.0974, 0.6288], ["O", 0.9945, 0.6743, 0.7694], ["Zr", 0.6606, 0.5144, 0.7369], ["O", 0.4627, 0.0838, 0.8659], ["O", 0.3447, 0.463, 0.4933], ["Zr", 0.8381, 0.0578, 0.7381], ["Zr", 0.9294, 0.8224, 0.5486], ["O", 0.1186, 0.1003, 0.9795], ["Zr", 0.8691, 0.3699, 0.68], ["O", 0.7247, 0.8, 0.6469], ["O", 0.5024, 0.5475, 0.7717], ["O", 0.4023, 0.6302, 0.5844], ["O", 0.4444, 0.2005, 0.7865], ["O", 0.1138, 0.8311, 0.892], ["O", 0.1382, 0.6822, 0.9724], ["O", 0.1162, 0.3009, 0.6177], ["O", 0.94, 0.2224, 0.9456], ["Zr", 0.9363, 0.5206, 0.7964], ["Zr", 0.1666, 0.4871, 0.8655], ["O", 0.3796, 0.5023, 0.8447], ["O", 0.3955, 0.7516, 0.8804], ["Zr", 0.729, 0.5367, 0.5416], ["O", 0.3016, 0.8929, 0.6001], ["O", 0.8772, 0.4615, 0.5163], ["O", 0.2057, 0.1936, 0.7898], ["O", 0.4645, 0.1557, 0.689], ["Zr", 0.0813, 0.1138, 0.6745], ["O", 0.6863, 0.3347, 0.6993], ["Zr", 0.8932, 0.3569, 0.9099], ["O", 0.6084, 0.904, 0.7683], ["O", 0.5357, 0.934, 0.6399], ["O", 0.8088, 0.2422, 0.6342], ["O", 0.5712, 0.8316, 0.5546], ["Zr", 0.5572, 0.699, 0.9141], ["Zr", 0.1325, 0.7078, 0.642], ["O", 0.5673, 0.4521, 0.5349], ["O", 0.7914, 0.5378, 0.6911], ["O", 0.375, 0.9657, 0.7936], ["O", 0.0412, 0.9532, 0.5224], ["Zr", 0.7145, 0.7618, 0.7941], ["Zr", 0.2578, 0.5332, 0.5473], ["Zr", 0.4002, 0.6675, 0.8222], ["Zr", 0.1432, 0.9899, 0.578], ["Zr", 0.7907, 0.9198, 0.8882], ["O", 0.4263, 0.887, 0.7041], ["O", 0.6666, 0.0033, 0.8532], ["O", 0.0738, 0.8101, 0.5898], ["Zr", 0.4, 0.7966, 0.5575], ["O", 0.3389, 0.4137, 0.5959], ["O", 0.941, 0.0073, 0.8846], ["O", 0.8756, 0.8327, 0.4848], ["O", 0.6962, 0.1282, 0.7772], ["O", 0.3335, 0.3697, 0.6849], ["Zr", 0.4784, 0.3816, 0.8073], ["O", 0.3695, 0.3942, 0.9779], ["O", 0.5216, 0.248, 0.9464], ["O", 0.1816, 0.3561, 0.5371], ["O", 0.9701, 0.7086, 0.6673], ["O", 0.8379, 0.6823, 0.5702], ["O", 0.0013, 0.5955, 0.852], ["Zr", 0.0019, 0.8118, 0.7275], ["Zr", 0.5486, 0.2135, 0.5555], ["Zr", 0.3279, 0.2266, 0.7314], ["O", 0.6484, 0.3785, 0.7867], ["O", 0.0272, 0.4441, 0.6931], ["O", 0.4289, 0.76, 0.9597], ["Zr", 0.0517, 0.2741, 0.7687], ["O", 0.6166, 0.6369, 0.98], ["O", 0.1892, 0.0788, 0.88], ["Zr", 0.6074, 0.15, 0.9018], ["O", 0.0815, 0.5533, 0.5215], ["O", 0.7288, 0.2376, 0.5346], ["O", 0.1183, 0.86, 0.7796], ["O", 0.9236, 0.158, 0.7892], ["Zr", 0.2722, 0.2359, 0.5814], ["O", 0.2108, 0.662, 0.8403], ["O", 0.7993, 0.4582, 0.9476], ["O", 0.9232, 0.8892, 0.9677], ["O", 0.1517, 0.2572, 0.7107], ["O", 0.1649, 0.8206, 0.6913], ["O", 0.8991, 0.3754, 0.8403], ["O", 0.7065, 0.7847, 0.9146], ["Zr", 0.848, 0.1479, 0.5809], ["O", 0.2378, 0.9172, 0.9548], ["Zr", 0.0101, 0.4139, 0.5658], ["O", 0.5137, 0.5298, 0.6821], ["Zr", 0.4991, 0.4873, 0.6153], ["O", 0.5836, 0.1005, 0.4983], ["Zr", 0.4215, 0.4073, 0.9119], ["O", 0.3884, 0.8873, 0.4949], ["O", 0.1355, 0.5433, 0.6049], ["O", 0.3344, 0.7048, 0.7594], ["Zr", 0.2844, 0.8834, 0.7474], ["O", 0.274, 0.5451, 0.9248], ["O", 0.4279, 0.1339, 0.5984], ["O", 0.8539, 0.808, 0.8353], ["O", 0.933, 0.1998, 0.703], ["O", 0.257, 0.0503, 0.7092], ["Zr", 0.6329, 0.201, 0.6614], ["Zr", 0.6669, 0.9125, 0.5977], ["O", 0.2725, 0.325, 0.8744], ["Zr", 0.3796, 0.0184, 0.6538], ["O", 0.8914, 0.4712, 0.6149], ["Zr", 0.6102, 0.8671, 0.7017], ["O", 0.0566, 0.4243, 0.9083], ["O", 0.8338, 0.8746, 0.7448], ["O", 0.6609, 0.5668, 0.6055], ["O", 0.9586, 0.2525, 0.5525], ["Zr", 0.0557, 0.7596, 0.8342], ["O", 0.8281, 0.9548, 0.5691], ["Zr", 0.0813, 0.0008, 0.9214], ["O", 0.6463, 0.7071, 0.729], ["O", 0.8821, 0.3756, 0.7567]]}, "definitions": "The barrier for holes is the channel's valence edge less the insulator's, and that for electrons is the insulator's conduction edge less the channel's. By our own rule, the glass's valence edge passes over one filled level for every 20 anions, which in oxides usually puts it 0.2 to 0.7 eV under the highest, and with nitrogen can put it further. Its conduction edge passes over up to as many empty levels that are spread over fewer than ten atoms.", "run_times": ["r²SCAN and HSE06 on the channel's crystal in our DFT code (8 atoms): 46 s on 16 vCPUs (Intel Xeon).", "melt, quench and vibrations of the glass with PET-MAD, 6 runs (99 atoms): 888 to 1,535 s each on 4 vCPUs (AMD EPYC, Intel Xeon).", "r²SCAN relaxation of the glass in our DFT code, 6 runs (99 atoms): 70 to 394 s each on 16 vCPUs (AMD EPYC, Intel Xeon).", "levels of the glass in our DFT code, once with HSE06 and twice with dielectric-dependent PBE0, 6 runs (99 atoms): 195 to 486 s each on 16 vCPUs (AMD EPYC, Intel Xeon).", "melt and quench of the insulator on the channel with PET-MAD, 10 runs (226 atoms): 522 to 1,272 s each on 16 vCPUs (AMD EPYC, Intel Xeon).", "r²SCAN relaxation of the stack in our DFT code, 10 runs (226 atoms): 233 to 389 s each on 16 vCPUs (AMD EPYC, Intel Xeon)."]}